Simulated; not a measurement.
{"formula": "K2CuP2O7", "space_group": "Pnma", "property": "refractive index and optical absorption", "method": {"name": "r²SCAN by independent particles, moved to HSE06's gap, without excitons, local fields, phonons or spin–orbit coupling", "program": "dft", "known_error": "We have no test on magnets, and in our tests on 54 other crystals with direct gaps over 1.2 eV, it missed the refractive index measured below the gap by 3% on average."}, "notes": ["The onsets share the error of HSE06's gap. In our tests on nine magnetic oxides of copper, HSE06's gap was always wider than the measured one, by 1.4 eV on average.", "The remaining notes are on the crystal's structure and ground state.", "r²SCAN can choose the wrong magnetic order, or give one to a crystal that really has none."], "caution": "Some of these results are doubtful; see the notes after them.", "values": {"refractive_index_at_long_wavelengths": 1.56, "electronic_permittivity": 2.45, "refractive_index_at_589_nm": 1.58, "refractive_index_at_589_nm_by_polarisation": {"along a": 1.54, "along b": 1.65, "along c": 1.55}, "birefringence_at_long_wavelengths": 0.087, "birefringence_at_589_nm": 0.105, "abbe_number": 42, "onset_of_direct_absorption_at_1_per_μm_eV": 4.34, "onset_above_band_gap_eV": 0.05, "onset_of_direct_absorption_at_10_per_μm_eV": 4.34, "direct_absorption_at_589_nm_per_μm": 0, "efficiency_of_an_ideal_solar_cell_0.5_μm_thick_by_direct_absorption_percent": 0.0}, "structure": {"cell": {"a": 14.209, "b": 5.262, "c": 9.557}, "sites": [["K", "4c", 0.0919, 0.25, 0.1282], ["K", "4c", 0.2908, 0.25, 0.8621], ["Cu", "4c", 0.3353, 0.25, 0.2331], ["P", "4c", 0.0503, 0.25, 0.7702], ["P", "4c", 0.1858, 0.25, 0.5548], ["O", "4c", 0.0765, 0.25, 0.6042], ["O", "4c", 0.1875, 0.25, 0.398], ["O", "4c", 0.4458, 0.25, 0.7179], ["O", "8d", 0.0966, 0.0117, 0.8337], ["O", "8d", 0.2288, 0.0082, 0.619]], "relaxed_in": "r²SCAN", "starting_structure": "a calculated one from the Materials Project"}, "ground_state": {"method": "r²SCAN", "program": "dft", "energy_above_hull_meV_per_atom": 0, "magnetic_order": "antiferromagnetic"}, "notes_on_the_results": {"notes": ["Every transition is moved up by 2.30 eV, which makes the least direct gap 4.34 eV, as in HSE06. The band gap in HSE06 is 4.29 eV, and without phonons nothing is absorbed between the two.", "The transition across r²SCAN's least direct gap is weak: its Kane energy 2|p|²/m is 0.23 eV, as a mean over polarisations (0.00 along a, 0.68 along b and 0.00 along c). Several states lie at each end, and the Kane energy is summed over those at one end. No transition at that point up to 3.0 eV higher has a mean Kane energy of 1 eV. But absorption is strong just above that gap, so the transition across the least direct gap doesn't describe the edge.", "Some polarisation reaches 1 per μm at 4.34 eV, and at 4.55 eV all of them do, a spread of 0.20 eV. By axis, it is first reached at 4.53 eV along a, 4.34 eV along b and 4.43 eV along c. In between, the strongest absorption falls back to 1.2 per μm, at 4.51 eV.", "Up to 11 eV, the mean ε₂, smoothed by 0.1 eV, has peaks of 1.2 at 5.6 eV, 0.24 at 7.1 eV and 0.80 at 8.4 eV.", "The shift exceeds the gap that it corrects, so the strength of the absorption near the edge is uncertain. Where that absorption is strong, the index is uncertain too, even at long wavelengths. In a magnet one shift for all transitions is crude, and those within an ion's own shell, which colour many such crystals, are missing. Local fields, which are strong in a molecule or a molecular ion, would lower the index most along its bonds, and can halve the birefringence.", "The remaining notes are on the crystal's structure and ground state.", "Without a U, the gap in r²SCAN of a compound with moments on an open d shell can be several times too narrow."]}, "run_times": {"this_property": ["HSE06 single point with band energies (96 atoms, 6 k-points, bands at 2 k-points, spin-polarised): 3.8 min on 32 vCPUs (Intel Xeon).", "r²SCAN single point with independent-particle optics (96 atoms, 36 k-points, 653 bands, k·p interpolation between the k-points, spin-polarised): 5.4 min on 16 vCPUs (AMD EPYC).", "r²SCAN single point with independent-particle optics (96 atoms, 36 k-points, 1 k-point for the optics, 137 empty bands, spin-polarised): 4.4 min on 16 vCPUs (AMD EPYC).", "Together these used 4.6 vCPU-hours."]}}